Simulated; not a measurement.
{"formula": "RuCuZn2", "space_group": "Fm-3m", "property": "Bader charges", "method": {"name": "r²SCAN, with Bader's analysis of the density", "program": "our DFT code", "known_error": "In our tests on over 100 crystals, our DFT code's and VASP's mean charges of an element differed by 0.01 e in the median, and by about 0.3 e at most, in perchlorates, where our DFT code's match a calculation with all the electrons."}, "notes": ["A Bader charge is not an oxidation state: in a salt it's usually smaller, and in an alloy it also counts how the atoms share the space.", "Our own script averages the atoms' charges, and gives any maximum of the density on a bond between two like atoms of a non-metal or metalloid to those atoms.", "Electrons between the atoms, as in an electride, count as an atom's unless the density has a maximum there."], "values": {"mean_charges_e": {"Ru": -0.52, "Cu": -0.02, "Zn": 0.27}, "mean_basin_volumes_Å3": {"Ru": 16.9, "Cu": 12.0, "Zn": 11.3}}, "structure": {"cell": {"a": 5.904}, "sites": [["Ru", "4a", 0, 0, 0], ["Cu", "4b", 0.5, 0.5, 0.5], ["Zn", "8c", 0.25, 0.25, 0.25]], "relaxed_in": "r²SCAN", "starting_structure": "a calculated one from the Alexandria database"}, "ground_state": {"method": "r²SCAN", "program": "our DFT code", "energy_above_hull_meV_per_atom": 85, "magnetic_order": "none"}, "notes_on_the_results": {"notes": ["The remaining notes are on the crystal's structure and ground state.", "The crystal lies 85 meV per atom above another structure of this formula, one from Alexandria in space group P4/mmm."]}, "run_times": {"this_property": ["Our DFT code, r²SCAN single point with Bader charges (4 atoms, 16×16×16 k-mesh): 19 s on 4 vCPUs (Intel Xeon)."]}}